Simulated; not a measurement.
{"formula": "Bi2(SeO3)3", "space_group": "P2_1/c", "property": "point defect", "of": {"defect": "O vacancy", "site": ["O", "4e", 0.057, 0.0506, 0.4326]}, "method": {"name": "DD-RSH-CAM supercell at one k-point, with the atoms held where r²SCAN left them after a search in PBEsol, and corrected for its size", "program": "VASP 6.6.1, with our DFT code for the band gap and the permittivities, and pydefect 0.10.1 for the correction", "known_error": "Seven anion vacancies' levels were 0.2 eV from measured ones on average."}, "notes": ["Charges from +2 to 0 were calculated, in a supercell of 112 atoms whose images lie 9.5 Å apart. There, at one mean-value k-point, away from Γ, VASP relaxed seven defect structures with PBEsol, and then, with r²SCAN, the best at each charge that the defect held. A relaxation stops, often at its first step in the second functional, once it is predicted to gain under 4 meV more in the first or 8 meV in the second, and that gain is counted. One that runs out of steps may have up to 50 meV left. The size correction (after Kumagai and Oba) uses a static permittivity of 15 to 26 by axis. Of three sites it is on the one that is lowest at a charge of +2, by 0.07 and 0.67 eV in PBEsol. Its other charges were started only there, and on another site its levels may differ. Of the nine sites that O has, only three were calculated.", "In our tests on nine oxides of Zn, Cd or main-group metals, DD-RSH-CAM's gap was always wider than the measured one, by 0.7 eV on average. So this gap may be too wide, and levels may lie nearer one edge or both than is given.", "The remaining notes are on the crystal's structure and ground state.", "With spin–orbit coupling a gap in r²SCAN is usually too narrow, so it needn't be nearer the real one than the gap without."], "caution": "Some of these results are doubtful; see the notes after them.", "structure": {"cell": {"a": 13.543, "b": 4.735, "c": 15.402, "beta": 117.67}, "sites": [["Bi", "4e", 0.1534, 0.1377, 0.3439], ["Bi", "4e", 0.3313, 0.1332, 0.6887], ["Se", "4e", 0.0682, 0.7165, 0.1234], ["Se", "4e", 0.3293, 0.6224, 0.5185], ["Se", "4e", 0.4286, 0.5934, 0.8673], ["O", "4e", 0.0452, 0.6505, 0.7181], ["O", "4e", 0.057, 0.0506, 0.4326], ["O", "4e", 0.1567, 0.0551, 0.6827], ["O", "4e", 0.2131, 0.7039, 0.4109], ["O", "4e", 0.288, 0.6789, 0.6061], ["O", "4e", 0.2976, 0.0359, 0.293], ["O", "4e", 0.3179, 0.2377, 0.0102], ["O", "4e", 0.4127, 0.5573, 0.3395], ["O", "4e", 0.4892, 0.0337, 0.3003]], "relaxed_in": "r²SCAN", "starting_structure": "a measured one from the Crystallography Open Database"}, "values": {"host_band_gap_eV": 5.86, "stable_charges": [2, 1, 0], "further_charges_may_be_stable": true, "transition_levels": [{"charges": "+2/+1", "above_valence_band_eV": 1.89, "below_conduction_band_eV": 3.97}, {"charges": "+1/0", "above_valence_band_eV": 3.07, "below_conduction_band_eV": 2.79}]}, "ground_state": {"method": "r²SCAN", "program": "our DFT code", "energy_above_hull_meV_per_atom": 0, "magnetic_order": "none"}, "notes_on_the_results": {"notes": ["VASP then ran DD-RSH-CAM on three of the defect's structures and on the perfect cell, with the atoms held. Those are the states that were stable in r²SCAN or might become so, and the hybrid hasn't tested any other charge. The valence-band top is the perfect cell's highest level, moved by r²SCAN's step from its k-point to the true top, and the gap of 5.9 eV is DD-RSH-CAM's by our DFT code. These values leave out spin–orbit coupling, which narrows the ground state's gap by 0.72 eV. DD-RSH-CAM's share of exact exchange falls from 100% at short range to 24% at long range, which is the inverse of the crystal's electronic permittivity, and is half way between at 0.4 Å.", "As the Fermi level rises through the gap, the defect's charge goes from +2 to +1, then 0. (+2/+1) lies 1.89 eV above the valence-band top and 3.97 eV below the conduction-band bottom. (+1/0) lies 3.07 eV above the valence-band top and 2.79 eV below the conduction-band bottom. No negative state was found to be stable in the gap.", "Counting from the valence-band top, the study from r²SCAN's energies, in HSE06's gap of 4.8 eV, has (+2/+1) at 1.34 eV; (+1/0) at 2.18 eV. That puts (+2/+1) 3.44 eV and (+1/0) 2.60 eV below HSE06's conduction-band bottom.", "At a charge of +2, its nearest Se (at first 1.70 Å away) moves about 0.35 Å outwards. At a charge of +1, with one unpaired electron and 79% of the atoms' spin on one Se and one O, its nearest Se (at first 1.70 Å away) moves about 0.15 Å outwards. At a charge of 0, its nearest Se (at first 1.70 Å away) moves about 0.2 Å inwards.", "At a charge of +2, DD-RSH-CAM leaves a force of 1.6 eV/Å, net of any in the perfect cell, on an atom, so that state might gain up to some tenths of an eV by relaxing.", "No run was made at a negative charge, since the search stops where PBEsol shows no level of the defect's own for more electrons, so such a state isn't ruled out.", "The remaining notes are on the crystal's structure and ground state.", "The ground state's band edges weren't searched for again with spin–orbit coupling, so its gap with that may be too wide.", "Without spin–orbit coupling, a wide gap in r²SCAN of an oxide of Bi is typically within about 10% of the measured edge of absorption."]}, "run_times": {"this_property": ["Our DFT code, r²SCAN DFPT permittivity and Born charges with their ground state (56 atoms, 15 k-points, further k-points of its own for the field's response): 77 s on 16 vCPUs (AMD EPYC).", "Our DFT code, RPA@r²SCAN dielectric matrix at one q-point with its ground state (56 atoms, 2 k-points, 3,649 empty bands, 100 eV screening cutoff): 7.0 min on 16 vCPUs (AMD EPYC).", "Our DFT code, DD-RSH-CAM single point (56 atoms, 8 k-points): 4.5 min on 32 vCPUs (Intel Xeon).", "Our DFT code, DD-RSH-CAM's screened stand-in single point with band energies (56 atoms, 8 k-points, bands at 5 k-points): 8.4 min on 32 vCPUs (Intel Xeon).", "Our DFT code, HSE06 single point with band energies (56 atoms, 8 k-points, bands at 5 k-points): 7.0 min on 32 vCPUs (AMD EPYC).", "Our DFT code, r²SCAN single point with band energies (56 atoms, 30 k-points, bands at 4 k-points): 17 s on 16 vCPUs (AMD EPYC).", "Our DFT code, r²SCAN DFPT Γ-point phonons, permittivity and Born charges with their ground state (56 atoms, 15 k-points, further k-points of its own for the field's response): 7.0 min on 16 vCPUs (AMD EPYC).", "pydefect, finite-size charge corrections, 10 runs: 3 to 4 s each on 4 vCPUs, summing to 32 s.", "Its runs, timed or not, include those on the perfect crystal, and the semilocal search for the defect's structures."]}}